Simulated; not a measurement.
{"formula": "Y2Al2Sn", "space_group": "P4/mbm", "property": "Bader charges", "method": {"name": "r²SCAN, with Bader's analysis of the density", "program": "our DFT code", "known_error": "In our tests on over 100 crystals, our DFT code's and VASP's mean charges of an element differed by 0.01 e in the median, and by about 0.3 e at most, in perchlorates, where our DFT code's match a calculation with all the electrons."}, "notes": ["A Bader charge is not an oxidation state: in a salt it's usually smaller, and in an alloy it also counts how the atoms share the space.", "Our own script averages the atoms' charges, and gives any maximum of the density on a bond between two like atoms of a non-metal or metalloid to those atoms.", "Electrons between the atoms, as in an electride, count as an atom's unless the density has a maximum there.", "The values leave out spin–orbit coupling."], "structure": {"cell": {"a": 7.249, "c": 4.507}, "sites": [["Y", "4g", 0.1716, 0.6716, 0], ["Al", "4h", 0.3754, 0.8754, 0.5], ["Sn", "2b", 0, 0, 0.5]], "relaxed_in": "r²SCAN", "starting_structure": "a calculated one from the Alexandria database"}, "values": {"mean_charges_e": {"Y": 1.46, "Al": -0.78, "Sn": -1.37}, "mean_basin_volumes_Å3": {"Y": 17.8, "Al": 23.8, "Sn": 35.3}}, "ground_state": {"method": "r²SCAN", "program": "our DFT code", "energy_above_hull_meV_per_atom": 114, "magnetic_order": "none"}, "run_times": {"this_property": ["Our DFT code, r²SCAN single point with Bader charges (10 atoms, 350 k-points): 32 s on 4 vCPUs (Intel Xeon)."]}}